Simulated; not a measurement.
{"formula": "InGaN2", "space_group": "Pmc2_1", "property": "surface energy and band edges", "of": {"face": "(0 1 0)", "termination": "N, with Ga at 0.11 Å beneath it as cut"}, "method": {"name": "r²SCAN on a slab, with HSE06 for the band edges that are marked so", "program": "dft", "known_error": "In our tests on ten faces, ionisation energies were on average 0.4 eV off in HSE06 and 0.8 in r²SCAN, and up to 1.1 and 1.7 too low (MgO), and seven faces' affinities 0.3 and 0.4 eV off on average, and up to 0.9 and 1.2; the surface energy is untested."}, "notes": ["The band edges are the crystal's own, and leave out the face's states in the gap.", "The cut breaks 11.0 Ga–N (1.94 Å) bonds per nm², for the two new faces together.", "The slab is bare and stoichiometric. A learned potential (PET-OMat) chose its cut and starting positions, from which r²SCAN relaxed it, with its middle held. A reconstruction may have been missed."], "values": {"surface_energy_J_per_m2": 1.69, "ionisation_energy_eV": 6.05, "electron_affinity_eV": 5.2, "ionisation_energy_hse06_eV": 6.48, "electron_affinity_hse06_eV": 4.89, "gap_at_face_eV": 0.48, "filled_surface_states_above_valence_top_eV": 0.37, "tensile_surface_stress_averaged_over_directions_N_per_m": -1.9, "outer_atoms_move_out_from_slab_middle_A": {"N": -0.03}}, "structure": {"cell": {"a": 3.344, "b": 5.855, "c": 5.452}, "sites": [["In", "2a", 0, 0.1736, 0], ["Ga", "2b", 0.5, 0.3394, 0.499], ["N", "2a", 0, 0.1838, 0.6014], ["N", "2b", 0.5, 0.3573, 0.1423]], "relaxed_in": "r²SCAN", "starting_structure": "an ordered model of a disordered alloy, made by putting other elements into a structure from the Materials Project or the Crystallography Open Database and relaxing it with the learned potential PET-OMat", "slab": {"atoms": 32, "thickness_A": 23.4, "surface_cell": {"a": 3.34, "b": 5.45, "gamma": 90.0}}}, "ground_state": {"method": "r²SCAN", "program": "dft", "energy_above_hull_meV_per_atom": 33, "magnetic_order": "none"}, "notes_on_the_results": {"notes": ["Another cut of this face gives 1.64 J/m².", "The remaining notes are on the crystal's structure and ground state.", "At its size, the gap in r²SCAN is typically 20 to 40% too narrow, by our tests, and can be under half the real one."]}, "run_times": {"this_property": ["The learned potential PET-OMat, first guess at the structure, which DFT may not use (8 atoms): 11 s on 4 vCPUs (AMD EPYC).", "The learned potential PET-OMat, screening and relaxations of candidate slabs, 3 runs (at most 128 atoms): from 27 s (1 face) to 2.8 min (13 faces) on 16 vCPUs (Intel Xeon), summing to 3.8 min.", "r²SCAN relaxation in a fixed cell, 8 runs (cell with vacuum): from 9 s (24 atoms, 35 k-points, 5 steps) to 40 s (48 atoms, 20 k-points, 6 steps) on 16 vCPUs (AMD EPYC), summing to 3.2 min.", "r²SCAN single point, 7 runs (cell with vacuum): from 18 s (32 atoms, 54 k-points) to 35 s (48 atoms, 30 k-points) on 16 vCPUs (AMD EPYC), summing to 3.1 min.", "r²SCAN single point, 9 runs: from 11 s (8 atoms, 330 k-points) to 56 s (24 atoms, 54 k-points, cell with vacuum) on 4 vCPUs (AMD EPYC), summing to 3.6 min.", "r²SCAN single point with band energies, 4 runs (cell with vacuum): from 41 s (32 atoms, 54 k-points, bands at 37 k-points) to 97 s (48 atoms, 30 k-points, bands at 28 k-points) on 16 vCPUs (AMD EPYC), summing to 3.9 min.", "r²SCAN single point with band energies, 2 runs (8 atoms, bands at 1 k-point): 8 s (160 k-points) and 9 s (250 k-points) on 4 vCPUs (AMD EPYC).", "HSE06 single point (8 atoms, 160 k-points): 10 s on 16 vCPUs (AMD EPYC).", "HSE06 single point, 4 runs (cell with vacuum): from 64 s (24 atoms, 15 k-points) to 5.7 min (32 atoms, 9 k-points) on 16 vCPUs (AMD EPYC), summing to 13 min.", "Together these used 7.5 vCPU-hours.", "These runs were for 4 cuts of its faces together."]}}